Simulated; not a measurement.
{"formula": "Sr5Ga5Bi", "space_group": "P-6m2", "property": "optical response and colour of a metal", "method": {"name": "r²SCAN", "program": "dft", "known_error": "In our tests on 21 metals, its reflectance near 633 nm missed the measured one by 4 percentage points in the median, but by 19 to 28 in copper, TiN and AuAl₂, and in an earlier test by 38 in VN."}, "notes": ["The spectrum is that of independent particles, without local fields or spin–orbit coupling. The free electrons' damping isn't calculated, but taken as 0.1 eV. The transitions between bands are smeared by 0.1 eV, and their lifetimes, which would smooth peaks and dips, are left out.", "A reflectance is a flat surface's at normal incidence, and the colour is that of its mirror reflection in daylight. They and ε are means over polarisations. The film is free-standing and has that mean ε, and the sunlight is AM1.5G. The sphere is far smaller than the wavelength, and a value for a range is a mean over photon energy. The dip is the lowest clear local minimum from 390 to 750 nm, and its place is only rough."], "caution": "Some of these results are doubtful; see the notes after them.", "structure": {"cell": {"a": 5.79, "c": 10.565}, "sites": [["Sr", "1a", 0, 0, 0], ["Sr", "2h", "1/3", "2/3", 0.3309], ["Sr", "2i", "2/3", "1/3", 0.2163], ["Ga", "2g", 0, 0, 0.3101], ["Ga", "3k", 0.8234, 0.1766, 0.5], ["Bi", "1c", "1/3", "2/3", 0]], "relaxed_in": "r²SCAN", "starting_structure": "a calculated one, made by putting other elements into a structure from the Materials Project or the Crystallography Open Database and relaxing it with the learned potential PET-OMat"}, "values": {"unscreened_plasma_energy_of_free_electrons_eV": null, "polarisation_of_plasmon_and_onset": "none, as they are those of the mean ε", "lowest_plasmon_eV": null, "interband_onset_eV": null, "reflectance_percent": {"450 nm": 53, "550 nm": 50, "633 nm": 57, "650 nm": 57}, "permittivity_at_633_nm": {"ε1": -1.9, "ε2": 23}, "dip_in_reflectance": {"wavelength_nm": 520, "reflectance_percent": 49}, "interband_ε2": {"0.5 eV": 26, "0.75 eV": 22, "1 eV": 19, "1.25 eV": 29, "1.5 eV": 33, "2 eV": 22, "3 eV": 13, "5 eV": 5.9}, "plasmonic_quality_−ε1/ε2_at_633_nm": 0.08, "colour_CIELAB": {"L*": 77, "a*": 5, "b*": -1, "C*": 5}, "sunlight_absorbed_by_an_opaque_piece_percent": 46, "daylight_through_a_10_nm_film_percent": 25, "width_of_hyperbolic_range_eV": 0.0, "absorption_of_a_small_sphere_in_water_um2_per_um3": {"400 to 700 nm": 15, "700 to 1350 nm": 3.2}, "mean_interband_ε2_from_800_to_2500_nm": 25}, "ground_state": {"method": "r²SCAN", "program": "dft", "energy_above_hull_meV_per_atom": 69, "magnetic_order": "none"}, "notes_on_the_results": {"notes": ["In this method it is a semimetal, whose few free carriers depend on how the Fermi level is smeared. Their plasma energy comes out about 1.2 eV (1.3 across c and 1.0 along c), which is too rough to count as a value, and the plasmon gets none either.", "Up to 8 eV, the mean ε₂ of the transitions between bands has a local peak of 33 at 1.5 eV. It is already over 1 at 0.3 eV, the lowest energy that is looked at, so no onset is given.", "At 633 nm, depending on the polarisation, it reflects 56% across c and 60% along c, a contrast of 5 points by the unrounded values.", "The absorption of a small sphere of it in water has no strong, clear peak between 0.5 and 5 eV, but rises to 91 μm² per μm³ by 5 eV. The sphere's plasmon needs ε₁ near −3.5 and a small ε₂.", "From 1.59 eV to 1.91 eV, ε₁ is negative for one polarisation and positive for another, and that is the widest of several such stretches. But to count as hyperbolic it has to be larger in size than ε₂ in both, and no such range is 0.05 eV wide. Within that stretch it comes nearest at 1.72 eV, where ε is −4.6 + 26i across c and 16 + 37i along c."]}, "run_times": {"this_property": ["r²SCAN single point with independent-particle optics (11 atoms, 256 k-points, 175 bands, k·p interpolation between the k-points): 2.4 min on 4 vCPUs (AMD EPYC)."]}}